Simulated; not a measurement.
{"formula": "NaFe3Cl9", "space_group": "Cc", "property": "relaxed structure and formation energy", "method": {"name": "r²SCAN+U+rVV10 (U = 2.5 eV on Fe)", "program": "dft", "known_error": "On oxides and halides with a U in our tests, it missed measured formation enthalpies by 0.03 eV per atom and volumes by 2% on average. Its competing phases and elements may have used any of our builds. Put on one zero, their energies agreed within 0.13 meV per atom in nine of ten, but about one magnetic run in fifty ended in another state."}, "notes": ["A learned potential took the relaxation's first steps, and DFT finished it. No distortion of lower symmetry was looked for, except any that an order of spins or orbitals brings, so the crystal may be unstable against one.", "The hull is built from a list of measured and predicted phases of these elements, in the same method. Most of those were relaxed by a learned potential and then loosely by DFT, which in a few left the potential's cell as it was.", "The energies of the metals with a U, and of O₂, F₂ and Cl₂, each have a shift that is fitted to measured formation enthalpies.", "A label such as Fe1 counts that element's sites, in the structure's order.", "The formation energy is relative to bcc Na, Fe's fitted energy and Cl₂'s fitted energy.", "Our list of phases has no other structure of this formula, so none was compared.", "In our tests on five chlorides and bromides, the gap in r²SCAN with a U was up to 1.5 eV too narrow.", "r²SCAN+U+rVV10 can choose the wrong magnetic order, or give one to a crystal that really has none."], "caution": "Some of these results are doubtful; see the notes after them.", "values": {"formation_energy_eV_per_atom": -1.152, "energy_above_hull_meV_per_atom": 100, "band_gap_eV": 1.22, "gap_is_direct": true, "least_direct_gap_eV": 1.22, "density_g_per_cm3": 2.34, "volume_Å3_per_atom": 27.81, "magnetic_order": "antiferromagnetic", "kind_of_order_is_decided_in_this_method": true, "net_moment_μB_per_formula_unit": 0.0, "dimensions_of_bonding": 3, "is_polar": true, "nearest_neighbours_Å": {"Fe–Cl": 2.16, "Na–Cl": 2.66}, "neighbours": {"Na": "6 Cl at 2.66 to 3.16 Å", "Fe1 and Fe2": "4 Cl at 2.16 to 2.32 Å [FeCl₄ tetrahedron, angles 106 to 113°]", "Fe3": "4 Cl (1 at 2.22, 1 at 2.23 and 2 at 2.43 Å) [FeCl₄, with angles of 93 to 131°]", "Cl1, Cl2 and Cl6": "1 Fe at 2.16 to 2.18 Å and 1 Na at 2.82 to 3.07 Å", "Cl3": "1 Fe at 2.17 Å and 1 Na at 3.16 Å", "Cl4, Cl5 and Cl8": "2 Fe at 2.21 to 2.43 Å (113 to 114° apart)", "Cl7 and Cl9": "1 Fe at 2.22 to 2.23 Å and 1 Na at 2.66 to 2.72 Å"}, "shortest_distances_of_other_pairs_Å": {"Fe–Fe": 3.89}, "lowest_mixture_of_other_formulas": [{"formula": "FeCl3", "space_group": "R-3", "share_of_atoms": 0.615, "formation_energy_eV_per_atom": -1.054, "structure_is_from": "the Materials Project"}, {"formula": "FeCl2", "space_group": "C2/m", "share_of_atoms": 0.231, "formation_energy_eV_per_atom": -1.217, "structure_is_from": "the Materials Project"}, {"formula": "NaCl", "space_group": "Fm-3m", "share_of_atoms": 0.154, "formation_energy_eV_per_atom": -2.091, "structure_is_from": "the Materials Project"}], "energy_above_that_mixture_meV_per_atom": 100}, "structure": {"cell": {"a": 17.025, "b": 9.053, "c": 12.972, "beta": 133.67}, "sites": [["Na", "4a", 0, 0.218, 0], ["Fe", "4a", 0.1344, 0.4181, 0.8122], ["Fe", "4a", 0.2555, 0.0971, 0.7597], ["Fe", "4a", 0.3712, 0.404, 0.6839], ["Cl", "4a", 0.0259, 0.2935, 0.8141], ["Cl", "4a", 0.0551, 0.4802, 0.5972], ["Cl", "4a", 0.093, 0.1033, 0.5486], ["Cl", "4a", 0.1937, 0.3788, 0.4425], ["Cl", "4a", 0.2827, 0.2689, 0.9144], ["Cl", "4a", 0.2886, 0.1161, 0.3581], ["Cl", "4a", 0.3281, 0.4364, 0.269], ["Cl", "4a", 0.3748, 0.1474, 0.7431], ["Cl", "4a", 0.5043, 0.4078, 0.6893]], "relaxed_in": "r²SCAN+U+rVV10 (U = 2.5 eV on Fe)", "before_relaxation": {"source": "a calculated one from the Alexandria database", "space_group": "Cc", "cell": {"a": 18.392, "b": 9.057, "c": 13.305, "beta": 131.04}, "sites": [["Na", "4a", 0, 0.2222, 0], ["Fe", "4a", 0.1371, 0.4228, 0.8224], ["Fe", "4a", 0.2594, 0.0896, 0.7817], ["Fe", "4a", 0.3462, 0.3941, 0.6618], ["Cl", "4a", 0.0312, 0.3142, 0.8229], ["Cl", "4a", 0.0833, 0.4986, 0.6281], ["Cl", "4a", 0.1158, 0.0571, 0.5891], ["Cl", "4a", 0.1934, 0.3674, 0.4558], ["Cl", "4a", 0.2671, 0.2687, 0.9155], ["Cl", "4a", 0.3231, 0.1061, 0.4067], ["Cl", "4a", 0.3406, 0.4323, 0.2701], ["Cl", "4a", 0.3673, 0.1658, 0.758], ["Cl", "4a", 0.4626, 0.4121, 0.6579]]}}, "notes_on_the_results": {"notes": ["The crystal's relaxation moved far from the starting structure.", "Through its 6 Cl, Na shares corners with 6 Fe. Through its 4 Cl, each Fe shares corners with 2 Na and 2 Fe (Fe–Cl–Fe 113 to 114°).", "Occupations of the d shells' natural orbitals, out of 1 for each spin, with U = 2.5 eV on Fe: Fe1, majority 1.00 × 3, 0.99 × 2 and minority 0.26, 0.25, 0.21, 0.14, 0.12; Fe2, majority 1.00 × 3, 0.99 × 2 and minority 0.26, 0.25, 0.21, 0.14, 0.12; Fe3, majority 1.00 × 2, 0.99 × 3 and minority 0.99, 0.13, 0.10, 0.06, 0.05.", "The electrons with a U may settle in several states, and this is the lowest that a search found in this cell.", "The band gap is direct, at the zone-boundary point k = (0.5, 0.5, 0). The valence bands are as high at the zone-boundary point k = (0, 0, 0.5), to within 0.01 eV. Here k is in the reciprocal axes of the conventional cell."]}, "run_times": {"relaxation_and_ground_state": ["The learned potential PET-OMat, first guess at the structure, which DFT may not use (26 atoms): 15 s on 4 vCPUs (AMD EPYC).", "r²SCAN+U+rVV10 single point, 40 runs (spin-polarised): from 17 s (26 atoms, 16 k-points, light settings) to 2.1 min (26 atoms, 60 k-points) on 16 vCPUs (Intel Xeon), summing to 22 min.", "r²SCAN+U+rVV10 single point (26 atoms, 16 k-points, light settings): 38 s on 4 vCPUs (Intel Xeon).", "r²SCAN+U+rVV10 relaxation, 4 runs (26 atoms, spin-polarised): from 78 s (36 k-points, 2 steps) to 2.6 min (36 k-points, 12 steps) on 16 vCPUs (Intel Xeon), summing to 7.4 min.", "r²SCAN+U+rVV10 single point (26 atoms, 32 k-points, spin-polarised, light settings): 2.1 min on 16 vCPUs (Intel Xeon).", "r²SCAN+U+rVV10 search for the lowest filling of the orbitals (26 atoms, 9 k-points, spin-polarised, light settings): 71 s on 16 vCPUs (Intel Xeon).", "r²SCAN+U+rVV10 single point with band energies, 2 runs (26 atoms, 60 k-points, spin-polarised): 2.8 min (bands at 54 k-points) and 4.1 min (bands at 81 k-points) on 16 vCPUs (Intel Xeon).", "Together these used 11 vCPU-hours."]}}